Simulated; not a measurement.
{"formula": "NaSi", "space_group": "C2/c", "property": "relaxed structure and formation energy", "method": {"name": "r²SCAN", "program": "dft", "known_error": "On alloys and other crystals with few anions or none in our tests, it missed measured formation enthalpies by 0.05 eV per atom and volumes by 1.5% on average. Its competing phases and elements may have used one too. Put on one zero, their energies agreed within 0.13 meV per atom in nine of ten, but about one magnetic run in fifty ended in another state."}, "notes": ["The hull is built from a list of measured and predicted phases of these elements, in the same method. Most of those were relaxed by a learned potential and then loosely by DFT, which in a few left the potential's cell as it was.", "A label such as Na1 counts that element's sites, in the structure's order.", "The formation energy is relative to bcc Na and diamond Si.", "The gap in r²SCAN is typically 20 to 30% too narrow, by our tests."], "caution": "Some of these results are doubtful; see the notes after them.", "values": {"formation_energy_eV_per_atom": -0.069, "energy_above_hull_meV_per_atom": 0, "cohesive_energy_eV_per_atom": 2.94, "band_gap_eV": 1.5, "gap_is_direct": false, "least_direct_gap_eV": 1.6, "density_g_per_cm3": 1.79, "volume_Å3_per_atom": 23.68, "magnetic_order": "none", "dimensions_of_bonding": 3, "is_polar": false, "nearest_neighbours_Å": {"Si–Si": 2.38, "Na–Si": 2.86}, "neighbours": {"Na1": "5 Si at 2.86 to 3.22 Å and 7 Na at 3.22 to 3.99 Å [1 more Si at 3.64 Å]", "Na2": "8 Si at 3.02 to 3.67 Å and 8 Na at 3.40 to 4.08 Å", "Si1": "3 Si (1 at 2.38, 1 at 2.40 and 1 at 2.46 Å) and 6 Na at 2.86 to 3.47 Å [1 more Na at 3.67 Å]", "Si2": "3 Si (1 at 2.38, 1 at 2.40 and 1 at 2.41 Å) and 7 Na (5 at 3.02 to 3.19 and 2 at 3.64 to 3.67 Å) [1 more Na at 4.38 Å]"}, "lowest_mixture_of_other_formulas": [{"formula": "Na2Si", "space_group": "R-3m", "share_of_atoms": 0.75, "formation_energy_eV_per_atom": -0.009, "structure_is_by_analogy": true}, {"formula": "Si", "share_of_atoms": 0.25}], "energy_above_that_mixture_meV_per_atom": -62}, "measured": ["Measured at an unlisted temperature: a = 12.154 Å, b = 6.545 Å, c = 11.132 Å and β = 118.90° (Goebel et al., Zeitschrift für Kristallographie - New Crystal Structures 223, 187, 2008; COD 8102990). The relaxed volume is 2.2% smaller. In the measured cell, the relaxed fractional coordinates put every atom within 0.08 Å of its measured place.", "The measured bulk modulus is 24 ± 1 GPa, from the equation of state (quoted by Courac et al., Inorganic Chemistry, 2019).", "The measured highest Raman-active phonon that isn't an LO mode is 480 cm⁻¹, at room temperature, by Raman spectroscopy, on a powder (Quesada Cabrera et al., Journal of Solid State Chemistry, 2009).", "Measured: volume 24.23 Å³/atom (293 K, diffraction)."], "structure": {"cell": {"a": 12.096, "b": 6.43, "c": 11.062, "beta": 118.26}, "sites": [["Na", "8f", 0.1348, 0.0907, 0.4563], ["Na", "8f", 0.1455, 0.3358, 0.1439], ["Si", "8f", 0.0644, 0.1973, 0.6912], ["Si", "8f", 0.0951, 0.4557, 0.8583]], "relaxed_in": "r²SCAN", "before_relaxation": {"source": "a measured one from the Crystallography Open Database", "space_group": "C2/c", "cell": {"a": 12.154, "b": 6.545, "c": 11.132, "beta": 118.9}, "sites": [["Na", "8f", 0.1313, 0.0941, 0.4533], ["Na", "8f", 0.1496, 0.3381, 0.1412], ["Si", "8f", 0.0608, 0.2076, 0.6878], ["Si", "8f", 0.0975, 0.4608, 0.8566]]}}, "notes_on_the_results": {"notes": ["DFT reaches this structure both by itself and after a learned potential has taken the relaxation's first steps. No distortion of lower symmetry was looked for, except any that an order of spins or orbitals brings, so the crystal may be unstable against one.", "Another structure of this formula, one built by analogy with a form of NaGe, in space group P2_1/c, is level with the crystal, and has nearly the same volume.", "No moments survive from a start with parallel spins.", "The band gap is indirect, from a point near k = (0.25, 0.5, −0.25) to a point near k = (0, 0.11, 0). The least direct gap lies at a point near k = (0.56, 0.51, −0.34). Here k is in the reciprocal axes of the conventional cell."]}, "run_times": {"relaxation_and_ground_state": ["r²SCAN single point, 3 runs (16 atoms): from 7 s to 12 s (both of those: 24 k-points, spin-polarised) on 4 vCPUs, summing to 30 s.", "r²SCAN relaxation, 2 runs (16 atoms): 10 s (15 k-points, 3 steps) and 11 s (24 k-points, 7 steps) on 4 vCPUs.", "r²SCAN single point with band energies, 5 runs (16 atoms, 24 k-points): from 5 s (bands at 17 k-points) to 33 s (bands at 107 k-points) on 4 vCPUs, summing to 78 s.", "Together these used 8.6 vCPU-minutes."]}}